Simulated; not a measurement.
{"material": "amorphous Al₇₂Si₂₂Ba₆ oxide", "family": "silicate glasses and oxynitrides", "design": {"base": "Al", "second": "Si", "second_percent": 22, "third": "Ba", "third_percent": 6, "fourth": null, "fourth_percent": 0, "nitrogen": 0}, "nominal_atomic_percent": {"Al": 27.91, "Ba": 2.33, "O": 61.24, "Si": 8.53}, "method": "One cell of this glass, which learned potentials quenched from the melt and DFT then relaxed. One cell's values scatter about the glass's. Springs kept the hot anions from pairing. So fast a quench leaves more disorder than a real glass has, and the composition may really crystallise or unmix. VASP then calculated the cells in r²SCAN+rVV10 at one k-point, without spin. A cell counts as relaxed if no force is over 0.15 eV/Å. A learned potential proposes how the ions follow a strain or a field, and directions in which it slides are pinned. That can leave one cell's modulus a fifth too high. The moduli are Voigt's averages, an upper bound. Neighbours are counted within 1.32 times the cation's usual distance to its three nearest anions, and their means are over the cations. The mean bond length averages each kind of bond's median. The formation energy is from the elements' crystals and molecules, whose runs had their own cutoff and k-meshes, with no correction. The electrons' responses are plain r²SCAN's. The spectrum is of independent electrons on a finer mesh, with the empty bands raised by HSE06's shift. Tauc's line is fitted where α is 30,000 to 200,000 per cm, and no gap is given where it ends well below the cells' lowest transitions. The index is at 633 nm, from ε∞ in a finite field, with that spectrum's dispersion.", "check_against_measurements": {"summary": "Against measurements on dense films and bulk glasses of oxides and oxynitrides, this method's mean error, and its root-mean-square error in a change, were: density 1% low and 5% (45 cases); Young's modulus 18% low and 21% (29 cases); index 1% high and 3% (34 cases); dielectric constant κ 3% low and 37% (76 cases); Tauc gap 13% low and 23% (31 cases, and 1 with no value). Over amorphous materials of all sorts, they were 1% high and 2% for 50 bond lengths, and 1% high and 13% for 53 coordination numbers. No formation energy or thermal conductivity was compared.", "properties": {"density": {"bar": "met", "least_change_taken_as_resolved": "12%"}, "Young's modulus": {"bar": "missed, with an error in a change of 21% (23% among films), against a bar of 11% and 64% for predicting no change", "least_change_taken_as_resolved": "26%"}, "refractive index": {"bar": "missed, with an error in a change of 4.1% among films, against a bar of 3.5% and 19% for predicting no change", "least_change_taken_as_resolved": "7%"}, "dielectric constant κ": {"bar": "missed, with an error in a change of 37% (45% among films), against a bar of 15% and 90% for predicting no change", "least_change_taken_as_resolved": "57%"}, "Tauc gap": {"bar": "missed, with an error in a change of 23%, against a bar of 9% and 39% for predicting no change", "least_change_taken_as_resolved": "26%"}, "mean bond length": {"bar": "missed, with an error in a change of 2.7% among films, against a bar of 2% and 22% for predicting no change", "least_change_taken_as_resolved": "4%"}, "mean coordination number": {"bar": "missed, with an error in a change of 13% (15% among films), against a bar of 10% and 69% for predicting no change", "least_change_taken_as_resolved": "17%"}}}, "atoms_in_the_cell": {"Al": 28, "Ba": 2, "O": 62, "Si": 9}, "density_g_per_cm3": 3.239, "youngs_modulus_gpa": 128.976, "mean_coordination": 4.667, "mean_bond_length_angstrom": 1.864, "formation_energy_ev_per_atom": -3.184, "bulk_modulus_gpa": 91.549, "shear_modulus_gpa": 50.971, "failures": [], "structure_from_the_learned_potential": {"cubic_cell_side_angstrom": 10.525, "positions_angstrom": {"Al": [[0.034, 8.583, 9.378], [1.01, 4.143, 8.784], [8.715, 6.929, 8.068], [4.225, 4.269, 3.502], [10.144, 1.191, 9.658], [1.7, 4.799, 5.533], [10.29, 0.048, 6.845], [6.227, 6.061, 8.925], [0.587, 6.916, 3.438], [8.771, 3.872, 8.613], [6.283, 4.55, 1.031], [0.863, 3.983, 3.173], [10.333, 5.89, 0.648], [4.828, 0.231, 8.978], [6.823, 10.181, 0.303], [5.835, 2.867, 8.916], [8.201, 6.427, 3.217], [6.297, 2.107, 3.881], [4.202, 8.455, 0.778], [3.593, 4.695, 7.995], [10.294, 7.518, 5.951], [4.827, 6.062, 6.011], [7.457, 1.259, 7.067], [4.869, 1.819, 1.438], [10.297, 2.885, 6.393], [5.045, 2.403, 6.223], [3.603, 8.42, 7.279], [2.885, 1.897, 9.868]], "Ba": [[8.322, 9.842, 4.07], [3.542, 9.721, 4.062]], "O": [[10.371, 7.614, 7.8], [4.891, 3.532, 7.58], [1.04, 6.472, 5.112], [7.818, 3.689, 0.992], [2.809, 9.469, 1.01], [6.512, 7.05, 10.41], [2.208, 5.596, 8.796], [3.1, 0.665, 8.536], [5.703, 1.262, 7.801], [0.888, 4.211, 7.034], [3.586, 1.483, 5.954], [6.625, 1.727, 5.562], [8.938, 7.787, 9.719], [1.22, 1.377, 10.414], [5.189, 1.025, 3.002], [0.388, 3.585, 4.795], [5.781, 4.465, 9.863], [6.916, 7.556, 3.875], [7.86, 1.955, 3.007], [7.565, 2.56, 8.56], [4.711, 1.872, 10.045], [10.231, 10.259, 8.603], [8.847, 6.499, 6.291], [10.258, 9.268, 5.716], [9.126, 1.347, 0.552], [6.502, 5.858, 2.19], [2.494, 4.369, 3.724], [0.184, 9.393, 0.457], [7.938, 5.438, 8.69], [6.475, 5.367, 6.109], [7.224, 10.045, 9.148], [1.157, 0.271, 2.417], [6.645, 1.317, 0.872], [3.042, 1.887, 1.294], [5.098, 3.257, 4.589], [8.783, 3.961, 6.676], [2.589, 3.334, 8.99], [10.206, 4.767, 9.831], [0.596, 2.814, 1.986], [4.265, 7.72, 5.842], [8.805, 6.584, 1.391], [7.426, 9.963, 6.665], [8.296, 4.977, 4.194], [4.813, 8.055, 2.375], [9.177, 1.368, 6.422], [3.64, 6.937, 0.128], [1.41, 8.244, 2.746], [4.716, 5.913, 4.01], [2.49, 8.206, 8.65], [0.93, 7.089, 10.409], [9.524, 7.457, 3.854], [5.055, 9.268, 7.962], [5.103, 9.818, 0.041], [10.198, 2.673, 8.602], [0.449, 5.518, 2.314], [4.718, 6.16, 7.985], [2.611, 9.686, 6.5], [7.049, 7.61, 7.887], [3.314, 5.015, 6.227], [5.052, 3.6, 1.965], [1.094, 1.275, 6.721], [7.66, 8.997, 1.264]], "Si": [[2.597, 0.707, 6.937], [8.027, 5.143, 5.776], [1.445, 1.581, 1.514], [1.318, 9.35, 1.573], [6.714, 9.171, 7.859], [7.908, 7.62, 0.442], [8.004, 2.144, 1.389], [2.396, 6.943, 9.649], [5.649, 6.909, 3.12]]}}, "structure_relaxed_by_dft": {"cubic_cell_side_angstrom": 10.526, "positions_angstrom": {"Al": [[0.02, 8.585, 9.385], [1.01, 4.147, 8.784], [8.719, 6.923, 8.073], [4.22, 4.271, 3.505], [10.145, 1.201, 9.653], [1.705, 4.795, 5.535], [10.293, 0.046, 6.845], [6.233, 6.053, 8.923], [0.596, 6.915, 3.443], [8.768, 3.863, 8.607], [6.283, 4.563, 1.034], [0.854, 3.981, 3.178], [10.337, 5.896, 0.652], [4.827, 0.231, 8.978], [6.828, 10.188, 0.301], [5.832, 2.861, 8.922], [8.203, 6.429, 3.217], [6.294, 2.11, 3.888], [4.206, 8.458, 0.775], [3.594, 4.695, 7.999], [10.296, 7.519, 5.953], [4.833, 6.062, 6.016], [7.456, 1.255, 7.071], [4.871, 1.832, 1.438], [10.3, 2.884, 6.396], [5.05, 2.409, 6.227], [3.608, 8.423, 7.271], [2.886, 1.899, 9.872]], "Ba": [[8.337, 9.833, 4.06], [3.532, 9.743, 4.051]], "O": [[10.369, 7.622, 7.806], [4.887, 3.53, 7.589], [1.04, 6.467, 5.12], [7.817, 3.699, 0.993], [2.803, 9.466, 0.986], [6.507, 7.042, 10.409], [2.209, 5.599, 8.795], [3.098, 0.668, 8.54], [5.7, 1.26, 7.799], [0.892, 4.209, 7.035], [3.59, 1.49, 5.962], [6.632, 1.74, 5.567], [8.935, 7.781, 9.72], [1.218, 1.375, 10.411], [5.188, 1.033, 2.999], [0.386, 3.57, 4.799], [5.785, 4.46, 9.865], [6.922, 7.56, 3.884], [7.856, 1.961, 3.009], [7.561, 2.554, 8.561], [4.712, 1.872, 10.048], [10.233, 10.264, 8.605], [8.857, 6.49, 6.298], [10.269, 9.269, 5.715], [9.126, 1.355, 0.545], [6.509, 5.872, 2.191], [2.489, 4.367, 3.728], [0.164, 9.39, 0.467], [7.942, 5.431, 8.691], [6.477, 5.361, 6.102], [7.225, 10.039, 9.147], [1.163, 0.268, 2.419], [6.644, 1.324, 0.871], [3.045, 1.886, 1.287], [5.091, 3.258, 4.591], [8.783, 3.955, 6.677], [2.59, 3.338, 8.993], [10.212, 4.771, 9.836], [0.595, 2.815, 1.983], [4.283, 7.726, 5.838], [8.81, 6.59, 1.396], [7.416, 9.962, 6.654], [8.304, 4.975, 4.188], [4.811, 8.063, 2.376], [9.177, 1.366, 6.435], [3.636, 6.937, 0.136], [1.415, 8.243, 2.744], [4.717, 5.912, 4.012], [2.502, 8.205, 8.643], [0.925, 7.097, 10.407], [9.53, 7.448, 3.864], [5.052, 9.267, 7.965], [5.107, 9.819, 0.036], [10.199, 2.677, 8.599], [0.45, 5.519, 2.316], [4.728, 6.154, 7.985], [2.614, 9.688, 6.499], [7.053, 7.602, 7.887], [3.319, 5.018, 6.229], [5.047, 3.612, 1.962], [1.091, 1.279, 6.721], [7.655, 8.999, 1.264]], "Si": [[2.597, 0.708, 6.94], [8.032, 5.139, 5.773], [1.445, 1.58, 1.512], [1.318, 9.348, 1.566], [6.712, 9.164, 7.853], [7.903, 7.616, 0.444], [8.006, 2.152, 1.389], [2.393, 6.948, 9.649], [5.648, 6.918, 3.127]]}}, "run_times": ["melt and quench on the learned potential PET-MAD-S 1.6 (with VASP's single points, to correct its pressure), 6 runs (98 to 101 atoms): 3,388 to 5,693 s each on 4 vCPUs (AMD EPYC, Intel Xeon).", "r²SCAN+rVV10 relaxation in VASP, 6 runs (98 to 101 atoms): 222 to 682 s each on 16 vCPUs (AMD EPYC, Intel Xeon).", "r²SCAN response to a field in VASP, 4 runs (98 to 101 atoms): 839 to 1,186 s each on 16 vCPUs (AMD EPYC).", "r²SCAN+rVV10 force constants in VASP, 4 runs (98 to 101 atoms): 568 to 653 s each on 16 vCPUs (AMD EPYC).", "r²SCAN+rVV10 elastic constants in VASP, 6 runs (98 to 101 atoms): 532 to 971 s each on 16 vCPUs (AMD EPYC, Intel Xeon).", "HSE06 levels in VASP, 4 runs (98 to 101 atoms): 102 to 196 s each on 16 vCPUs (AMD EPYC, Intel Xeon).", "r²SCAN optical spectrum in VASP, 4 runs (98 to 101 atoms): 385 to 841 s each on 16 vCPUs (AMD EPYC)."]}